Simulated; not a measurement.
{"formula": "MgMnGe", "space_group": "P4/nmm", "property": "vacancy", "of": {"defect": "Ge vacancy", "charge": 0}, "method": {"name": "r²SCAN supercell, relaxed in a fixed cell", "program": "dft", "known_error": "In 25 pure metals the vacancy's energy was 0.3 eV from the measured one on average and up to 1.1 eV off; no alloy or metallic compound was checked, and of magnetic compounds only two oxides, whose O vacancies were 0.3 and 0.9 eV too high."}, "notes": ["It is in an antiferromagnetic supercell of 48 atoms that repeats every 10.4 Å.", "In the compound the chemical potential of Ge is at most its element's, and wherever it is lower, the vacancy costs less by as much.", "The remaining notes are on the crystal's structure and ground state.", "r²SCAN can give a metal moments that are too large, or that the real one lacks, and can choose the wrong order.", "r²SCAN's large moments on Mn made several metals' volumes over 5% too large in our tests."], "structure": {"origin_choice": 2, "cell": {"a": 4.012, "c": 6.538}, "sites": [["Mg", "2c", 0.25, 0.25, 0.3377], ["Mn", "2a", 0.75, 0.25, 0], ["Ge", "2c", 0.25, 0.25, 0.7556]], "relaxed_in": "r²SCAN", "starting_structure": "a measured one from the Crystallography Open Database"}, "values": {"formation_energy_with_its_atom_put_in_its_element_eV": 2.3, "the_same_with_no_atom_moved_eV": 2.44, "element_as": "Ge (space group Fd-3m)", "change_of_net_moment_muB": 0.0}, "ground_state": {"method": "r²SCAN", "program": "dft", "energy_above_hull_meV_per_atom": 0, "magnetic_order": "antiferromagnetic"}, "notes_on_the_results": {"notes": ["Relaxing moves the nearest atoms: 4 Mn by 0.10 Å inwards; 5 Mg by 0.04 Å outwards on average.", "A learned potential (PET-OMat) gave DFT its first guess, and found no other low minimum by pushing the atoms around this vacancy."]}, "run_times": {"this_property": ["The learned potential PET-OMat, relaxations of a supercell with a vacancy (47 atoms, 1 defect position): 22 s on 16 vCPUs (AMD EPYC).", "r²SCAN relaxation in a fixed cell, 2 runs (16 k-points, spin-polarised): 49 s (48 atoms, 4 steps) and 61 s (47 atoms, 5 steps) on 16 vCPUs (Intel Xeon).", "r²SCAN single point, 2 runs (6 atoms, spin-polarised): 6 s (128 k-points) and 23 s (1,536 k-points) on 4 vCPUs (AMD EPYC 9R45).", "r²SCAN single point, 2 runs (47 atoms, spin-polarised): 27 s (16 k-points) and 4.8 min (192 k-points) on 16 vCPUs (Intel Xeon).", "Together these used 2.0 vCPU-hours.", "Its runs, timed or not, include those on the perfect crystal, but not any shared ones behind its element's energy."]}}